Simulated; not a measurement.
{"material": "amorphous SiO₂/largely crystalline HfO₂ with an oxide layer of 75% Sc and 25% Ti", "family": "dipole layers between amorphous silica and largely crystalline hafnia", "design": {"dopant": "Ti", "codopant": "Sc", "share": 75}, "added_cations_1e14_per_cm2": {"Sc": 5.44, "Ti": 1.81}, "method": "Learned potentials made this structure. NEP89 quenched the two films, and PET-MAD relaxed them, and then, with every mass set to 25 u, melted the middle of the stack at 5000 K, held it at 3200 K for 4.5 ps, cooled it to 1400 K in 9 ps and then to 100 K, and relaxed it. r²SCAN at 500 eV (PAW, Γ point, dipole correction) then relaxed it for up to 12 steps, towards 0.12 eV/Å. Atoms tagged 0 stayed where the potentials put them, and those tagged 2 moved as one body. The undoped stacks' and crystalline oxides' values were calculated beforehand in the DFT code, with the same PAW files. A threshold shift is the vacuum step of a blank, which is the same stack with a layer of HfO₂, less this stack's.", "check_against_measurements": "This method missed its check: for six elements, differences between mean shifts were 0.32 V off, where 0.25 was allowed and predicting no change gives 0.44. That supports a large change's direction, and not its size. The other quantities are unchecked. Measured with Sc alone, in other stacks: −0.05 V for a whole film of its oxide, with fixed charge taken out (Adachi et al., ECS Transactions 11(4), 157, 2007). Measured with Ti alone, in other stacks: about +0.25 V for 1 nm of its oxide (Maeng et al., Applied Physics Letters 96, 082905, 2010).", "limits": "There is no silicon channel, gate metal or fixed charge, and the layer was put at the interface by hand. The potentials have no explicit long-range electrostatics. PET-MAD's energies favour large dipoles more than r²SCAN's do, so it probably exaggerates differences between layers. The slab's free faces can set its gap. The melt's height is fixed by an assumed volume for each oxide, which the added thickness mostly repeats.", "note": "This is one small glass. Its step scatters from glass to glass by 0.6 to 1.2 V, depending on the layer, so only the mean of many is a prediction. A state's shares are as the DFT code divides it among the atoms, and another division would give other shares.", "zero_of_the_shifts": "The blank only adds HfO₂ to HfO₂, which should shift nothing, yet its vacuum step lies 0.26 ± 0.05 V from that of the stack with no layer, for an unknown cause. So the zero of these shifts is unsure by about that much, and those from the blank were mostly more negative than the measured ones. This layer's mean shift is negative from the blank and positive from the stack with no layer, so the calculation doesn't show which way it moves a threshold.", "threshold_shift_of_all_cells_V": {"mean": -0.134, "standard_error": 0.06, "cells": 128, "mean_from_the_stack_with_no_layer": 0.131}, "r2SCAN": {"vacuum_step_hafnia_less_silica_eV": -1.373, "slab_gap_eV": 3.451, "highest_filled_state_shares": {"O": 0.94, "Si": 0.0, "Hf": 0.06, "Sc": 0.0, "Ti": 0.0}, "lowest_empty_state_shares": {"O": 0.2, "Si": 0.02, "Hf": 0.01, "Sc": 0.01, "Ti": 0.76}, "threshold_shift_V": -0.219, "largest_force_left_eV_per_angstrom": 0.587, "dopants": {"Sc": {"effective_coordination_number": 4.62, "oxygen_bond_angstrom": 2.047, "share_of_its_oxygens_on_Si": 0.54, "share_of_its_oxygens_on_Hf": 0.57}, "Ti": {"effective_coordination_number": 4.12, "oxygen_bond_angstrom": 1.855, "share_of_its_oxygens_on_Si": 0.5, "share_of_its_oxygens_on_Hf": 0.4}}, "Si_O_Si_bridges": 39, "oxygens_on_one_Si": 19, "O_O_bonds": 0}, "structure_from_the_learned_potentials": {"cell_angstrom": [10.5, 10.5, 29.0], "elements": "O O O Si O Si O Si O O O Si Si O Si O Si O O Si O O O Si Si O O O Si Si O Si O Si O Si O Si O Si O O Si O Si O O O O Si O O O O O O O O O O Si O Si O Si O O O O O Si O O O O O Hf O Hf Hf Hf Hf O O O O Hf O O Hf O O Hf O O Hf O O Hf O O O Hf O O O O Hf O Hf Hf O O O Hf O Hf O Hf O Hf O O Hf O O O O O O O O O O Hf Hf O Hf O Hf O O Hf O O Sc O O O O O O O O Sc Sc O O O Ti Ti Sc Sc Sc O", "tags": "000101100101110000010110110111000110101010011011010010101100001101010001111121112211212122222212221121112121221222111212111222212112112122122112111111111111111111111", "positions_angstrom": [[5.747, 2.725, 7.804], [1.735, 3.892, 5.835], [0.318, 4.396, 7.982], [6.468, 2.854, 9.232], [6.294, 5.914, 7.664], [5.223, 2.522, 11.866], [1.758, 3.977, 10.253], [0.259, 4.372, 6.354], [9.318, 0.576, 5.574], [7.668, 5.243, 12.364], [5.131, 6.697, 5.568], [0.176, 10.211, 11.295], [0.607, 4.887, 9.531], [2.069, 9.286, 15.974], [8.843, 1.992, 6.234], [10.344, 5.91, 5.951], [7.461, 5.685, 8.766], [9.013, 8.357, 6.213], [1.593, 8.544, 7.938], [6.368, 0.136, 10.525], [6.5, 4.325, 5.613], [5.601, 9.254, 9.94], [0.41, 8.834, 10.337], [5.953, 2.95, 6.215], [1.474, 8.011, 9.446], [5.298, 6.799, 11.938], [3.918, 0.04, 8.8], [9.822, 4.836, 10.569], [9.301, 5.37, 12.038], [4.254, 8.976, 9.118], [9.634, 3.344, 5.744], [9.035, 6.769, 6.415], [1.346, 0.962, 8.606], [2.388, 4.011, 11.783], [6.128, 2.963, 13.097], [6.416, 5.857, 6.035], [3.029, 8.281, 10.083], [2.049, 9.017, 6.455], [6.899, 1.311, 9.504], [10.226, 0.905, 8.637], [7.401, 6.661, 10.037], [4.352, 7.884, 7.907], [3.193, 3.701, 6.563], [1.151, 6.442, 9.475], [6.605, 6.491, 12.795], [0.735, 9.336, 5.598], [7.526, 7.833, 12.806], [9.721, 6.954, 12.059], [9.304, 1.963, 7.803], [7.563, 6.945, 16.295], [8.743, 6.346, 7.988], [9.842, 10.011, 7.91], [9.93, 4.765, 13.362], [4.4, 3.028, 5.65], [7.683, 9.962, 11.056], [3.531, 5.275, 7.044], [5.536, 3.302, 10.466], [3.601, 2.856, 12.011], [7.236, 1.981, 5.899], [2.794, 10.474, 6.562], [9.833, 9.723, 6.31], [7.792, 6.409, 5.46], [2.19, 8.182, 14.739], [6.125, 5.912, 14.244], [3.943, 6.858, 6.67], [9.939, 0.753, 10.238], [7.516, 4.09, 9.083], [9.618, 10.029, 16.362], [2.828, 7.73, 5.857], [3.059, 2.506, 7.685], [2.815, 0.906, 7.915], [5.36, 0.907, 11.56], [5.656, 0.255, 19.68], [2.394, 3.718, 15.522], [2.917, 8.643, 13.379], [0.39, 7.817, 17.902], [0.434, 5.514, 23.11], [3.057, 6.874, 15.22], [8.967, 3.87, 17.334], [0.263, 1.542, 19.45], [2.185, 8.179, 22.005], [7.432, 5.515, 23.11], [0.257, 2.396, 17.588], [0.964, 10.415, 18.361], [7.434, 6.767, 21.526], [1.892, 5.29, 19.233], [9.183, 8.178, 22.008], [5.653, 2.699, 19.883], [7.431, 4.043, 21.722], [5.68, 2.927, 22.012], [0.432, 9.293, 21.722], [9.181, 4.367, 23.537], [7.434, 0.262, 23.116], [7.431, 1.516, 21.534], [7.964, 7.55, 17.778], [0.433, 0.262, 23.116], [5.688, 9.615, 23.537], [2.183, 4.365, 23.539], [3.834, 6.214, 19.297], [2.158, 2.432, 19.828], [7.436, 9.296, 21.718], [3.737, 1.4, 14.631], [7.442, 6.45, 19.492], [7.594, 2.542, 17.775], [5.678, 1.559, 23.488], [3.728, 5.153, 17.521], [2.181, 6.807, 23.477], [0.336, 3.666, 14.746], [5.683, 6.81, 23.479], [3.932, 5.515, 23.108], [4.64, 5.991, 15.946], [3.929, 4.042, 21.72], [9.181, 9.614, 23.54], [9.184, 1.557, 23.488], [2.224, 8.857, 18.042], [9.174, 7.872, 19.937], [5.532, 9.239, 18.371], [2.18, 1.555, 23.49], [9.197, 9.253, 18.104], [5.68, 4.369, 23.534], [4.066, 1.591, 19.382], [9.144, 5.346, 18.965], [5.271, 3.981, 15.57], [2.181, 2.924, 22.014], [0.432, 6.766, 21.524], [3.933, 6.767, 21.524], [2.185, 9.613, 23.535], [3.705, 10.255, 18.342], [9.185, 6.808, 23.482], [9.163, 0.214, 19.503], [2.17, 7.847, 19.857], [0.433, 1.515, 21.532], [5.991, 7.437, 16.355], [3.971, 7.706, 17.94], [9.181, 2.927, 22.013], [0.297, 6.548, 19.425], [3.93, 1.516, 21.532], [5.686, 8.179, 22.005], [0.751, 1.643, 14.67], [3.935, 0.262, 23.115], [3.937, 9.295, 21.721], [9.177, 2.72, 19.905], [7.4, 1.373, 19.338], [0.433, 4.042, 21.722], [8.871, 3.289, 15.334], [0.662, 0.566, 16.327], [0.634, 7.808, 14.357], [0.291, 4.694, 16.564], [7.275, 10.104, 17.914], [7.657, 5.323, 16.475], [9.77, 9.535, 12.504], [5.929, 8.022, 19.849], [5.727, 5.531, 19.343], [1.417, 3.307, 12.873], [2.235, 1.462, 13.279], [1.956, 3.966, 17.611], [3.546, 2.383, 17.534], [8.537, 7.532, 15.164], [1.514, 0.324, 11.864], [3.902, 2.744, 15.758], [9.505, 8.057, 13.647], [8.298, 8.162, 10.949], [3.475, 7.318, 12.035], [7.048, 4.023, 14.495], [2.73, 5.528, 12.122]]}, "structure_after_r2SCAN": {"cell_angstrom": [10.5, 10.5, 29.0], "elements": "O O O Si O Si O Si O O O Si Si O Si O Si O O Si O O O Si Si O O O Si Si O Si O Si O Si O Si O Si O O Si O Si O O O O Si O O O O O O O O O O Si O Si O Si O O O O O Si O O O O O Hf O Hf Hf Hf Hf O O O O Hf O O Hf O O Hf O O Hf O O Hf O O O Hf O O O O Hf O Hf Hf O O O Hf O Hf O Hf O Hf O O Hf O O O O O O O O O O Hf Hf O Hf O Hf O O Hf O O Sc O O O O O O O O Sc Sc O O O Ti Ti Sc Sc Sc O", "tags": "000101100101110000010110110111000110101010011011010010101100001101010001111121112211212122222212221121112121221222111212111222212112112122122112111111111111111111111", "positions_angstrom": [[5.747, 2.725, 7.804], [1.735, 3.892, 5.835], [0.318, 4.396, 7.982], [6.511, 2.819, 9.207], [6.294, 5.914, 7.664], [5.23, 2.37, 11.745], [1.828, 3.834, 10.098], [0.259, 4.372, 6.354], [9.318, 0.576, 5.574], [7.845, 5.07, 12.373], [5.131, 6.697, 5.568], [0.162, 10.085, 11.233], [0.679, 4.832, 9.509], [2.18, 8.912, 15.58], [8.843, 1.992, 6.234], [10.344, 5.91, 5.951], [7.461, 5.685, 8.766], [9.013, 8.357, 6.213], [1.593, 8.544, 7.938], [6.432, 0.047, 10.436], [6.5, 4.325, 5.613], [5.635, 9.185, 9.858], [0.312, 8.711, 10.246], [5.953, 2.95, 6.215], [1.481, 7.961, 9.428], [5.396, 6.323, 12.044], [3.918, 0.04, 8.8], [9.945, 4.767, 10.578], [9.472, 5.299, 12.068], [4.243, 8.977, 9.104], [9.634, 3.344, 5.744], [9.035, 6.769, 6.415], [1.346, 0.962, 8.606], [2.373, 3.783, 11.647], [6.2, 2.758, 12.932], [6.416, 5.857, 6.035], [3.038, 8.24, 10.051], [2.049, 9.017, 6.455], [6.96, 1.272, 9.456], [10.226, 0.905, 8.637], [7.408, 6.62, 10.062], [4.352, 7.884, 7.907], [3.193, 3.701, 6.563], [1.266, 6.371, 9.457], [6.79, 6.293, 12.8], [0.735, 9.336, 5.598], [7.512, 7.74, 12.805], [9.739, 6.886, 12.066], [9.304, 1.963, 7.803], [7.459, 6.296, 15.852], [8.743, 6.346, 7.988], [9.842, 10.011, 7.91], [10.157, 4.648, 13.342], [4.4, 3.028, 5.65], [7.731, 9.881, 11.0], [3.531, 5.275, 7.044], [5.519, 3.228, 10.4], [3.613, 2.68, 11.905], [7.236, 1.981, 5.899], [2.794, 10.474, 6.562], [9.833, 9.723, 6.31], [7.792, 6.409, 5.46], [2.264, 7.802, 14.362], [6.469, 5.728, 14.344], [3.943, 6.858, 6.67], [9.953, 0.709, 10.234], [7.516, 4.09, 9.083], [9.647, 9.244, 15.617], [2.828, 7.73, 5.857], [3.059, 2.506, 7.685], [2.815, 0.906, 7.915], [5.356, 0.772, 11.427], [5.673, -0.411, 19.144], [2.377, 3.195, 15.247], [3.025, 8.308, 13.054], [0.408, 7.133, 17.374], [0.409, 4.851, 22.606], [3.071, 6.464, 14.855], [8.972, 3.186, 17.143], [0.227, 0.814, 18.958], [2.16, 7.515, 21.501], [7.408, 4.852, 22.606], [0.199, 1.667, 17.11], [0.829, 9.701, 17.829], [7.409, 6.104, 21.022], [1.883, 4.619, 18.988], [9.158, 7.515, 21.504], [5.647, 2.027, 19.402], [7.406, 3.38, 21.218], [5.655, 2.264, 21.508], [0.407, 8.63, 21.218], [9.156, 3.704, 23.033], [7.409, -0.401, 22.612], [7.406, 0.853, 21.03], [8.02, 6.888, 17.346], [0.408, -0.402, 22.612], [5.663, 8.952, 23.034], [2.158, 3.702, 23.036], [3.755, 5.585, 18.928], [2.114, 1.776, 19.292], [7.411, 8.633, 21.215], [3.889, 1.053, 14.268], [7.369, 5.804, 18.979], [7.524, 1.85, 17.252], [5.653, 0.896, 22.984], [3.603, 4.519, 17.176], [2.156, 6.144, 22.974], [0.37, 3.268, 14.538], [5.658, 6.147, 22.976], [3.907, 4.851, 22.604], [4.538, 5.601, 15.781], [3.904, 3.378, 21.216], [9.156, 8.95, 23.036], [9.16, 0.894, 22.984], [2.183, 8.21, 17.565], [9.213, 7.269, 19.423], [5.515, 8.555, 17.827], [2.155, 0.892, 22.987], [9.195, 8.567, 17.56], [5.655, 3.706, 23.03], [4.078, 0.895, 18.918], [9.082, 4.676, 18.694], [5.22, 3.71, 15.219], [2.156, 2.261, 21.511], [0.408, 6.103, 21.021], [3.908, 6.104, 21.021], [2.16, 8.949, 23.031], [3.652, 9.56, 17.955], [9.16, 6.145, 22.978], [9.122, -0.47, 18.991], [2.157, 7.212, 19.375], [0.408, 0.851, 21.029], [5.974, 7.036, 16.217], [3.896, 6.998, 17.436], [9.156, 2.264, 21.51], [0.248, 5.866, 18.906], [3.905, 0.852, 21.029], [5.661, 7.515, 21.502], [0.781, 1.215, 14.327], [3.91, -0.401, 22.612], [3.912, 8.631, 21.218], [9.171, 2.077, 19.323], [7.37, 0.68, 18.812], [0.408, 3.378, 21.219], [8.935, 2.855, 15.056], [0.65, -0.018, 15.813], [0.704, 7.494, 14.098], [0.311, 4.117, 16.531], [7.295, 9.431, 17.388], [7.58, 4.7, 16.329], [9.809, 9.451, 12.478], [5.874, 7.385, 19.346], [5.651, 4.898, 18.872], [1.361, 2.989, 12.619], [2.328, 1.199, 13.005], [1.976, 3.248, 17.41], [3.625, 1.759, 17.143], [8.672, 6.871, 14.941], [1.618, 0.057, 11.626], [3.97, 2.352, 15.434], [9.53, 8.01, 13.809], [8.395, 8.078, 10.987], [3.63, 6.963, 11.796], [7.148, 3.66, 14.369], [2.71, 5.285, 12.038]]}, "run_times": ["melt and quench of 2 cells with the learned potential PET-MAD, 64 runs (165 atoms): 2,443 to 5,454 s each on 4 vCPUs (AMD EPYC, Intel Xeon).", "r²SCAN relaxation, 128 runs (165 atoms): 82 to 1,142 s each on 16 vCPUs (AMD EPYC, Intel Xeon).", "HSE06 single point, 4 runs (165 atoms): 401 to 666 s each on 16 vCPUs (AMD EPYC)."]}